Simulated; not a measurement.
{"formula": "Zr4Ni3Rh", "space_group": "Pmm2", "property": "orbital make-up of the electronic states", "method": {"name": "r²SCAN, with Löwdin's projections of the states", "program": "our DFT code", "known_error": "In our tests on 61 crystals, our DFT code and VASP agreed within 0.05 eV on a centre and 1 point on a share nine times in ten, but another choice of orbitals often changes a share by 10 to 60% of itself, and typically moves a centre by 0.1 eV, or by 0.3 for an early metal's d and 0.7 for a metal's p."}, "notes": ["Our DFT code projects the states on free atoms' orbitals, made orthogonal by Löwdin's method, and our own script averages over energy, so counts and shares are approximate.", "A shell's centre is the mean energy of the middle 80% of its filled states, over all its element's atoms, and its marks are the means around their 10% and 90% points. Its count includes its share of the bonds, so a formally empty shell has one too.", "Energies are from the Fermi level, and states are counted down to −12 eV, or −17 for Zr 4d. A shell may have gaps between its marks, so its centre is a mean and needn't be a level. Weight in a distant band can pull a mark far out, and the centre too.", "Densities of states are of both spins, and are converged to about 5%, except beside narrow peaks and in dips. Those at the Fermi level are averaged over about 0.1 eV, so beside a steep edge they take in its tail.", "The rest of the states lies in shells that aren't named, such as most elements' outer s, or in no orbital, as between the atoms. Most metals' empty p shells aren't projected on, so their neighbours' counts and shares take in part of that weight."], "values": {"filled_shells": {"Zr 4d": {"electrons_per_atom": 3.1, "centre_eV": -2.26, "lower_mark_eV": -4.2, "upper_mark_eV": -0.3}, "Ni 3d": {"electrons_per_atom": 8.8, "centre_eV": -2.26, "lower_mark_eV": -3.3, "upper_mark_eV": -1.4}, "Rh 4d": {"electrons_per_atom": 8.3, "centre_eV": -3.15, "lower_mark_eV": -4.3, "upper_mark_eV": -1.6}}, "states_at_the_fermi_level_per_eV_per_atom": 0.68, "mean_states_per_eV_per_atom_in_ranges_from_the_fermi_level": {"−1.5 to 0 eV": 0.73, "−0.3 to 0 eV": 0.82, "0 to 0.3 eV": 0.54, "0 to 1.5 eV": 0.89}, "shares_at_the_fermi_level_percent": {"Zr 4d": 61, "Ni 3d": 14, "Rh 4d": 4, "the rest": 21}, "states_at_the_fermi_level_per_eV_per_atom_of_its_element": {"Zr 4d": 0.83, "Ni 3d": 0.26, "Rh 4d": 0.21}}, "structure": {"cell": {"a": 3.305, "b": 4.094, "c": 10.041}, "sites": [["Zr", "1a", 0, 0, 0], ["Zr", "1b", 0, 0.5, 0.285], ["Zr", "1c", 0.5, 0, 0.503], ["Zr", "1d", 0.5, 0.5, 0.7767], ["Ni", "1a", 0, 0, 0.7217], ["Ni", "1b", 0, 0.5, 0.5585], ["Ni", "1c", 0.5, 0, 0.2344], ["Rh", "1d", 0.5, 0.5, 0.0536]], "relaxed_in": "r²SCAN", "starting_structure": "a calculated one from the Alexandria database"}, "ground_state": {"method": "r²SCAN", "program": "our DFT code", "energy_above_hull_meV_per_atom": 11, "magnetic_order": "none"}, "notes_on_the_results": {"notes": ["Within 1.5 eV of the Fermi level the density of states, per eV and atom and averaged over about 0.1 eV, is highest (1.50) at the lower end of that range. Within 1.5 eV of the Fermi level it is lowest (0.48) at −1.20 eV."]}, "run_times": {"this_property": ["Our DFT code, r²SCAN single point with density of states (8 atoms, 396 k-points, 2,240-point k-mesh for the density of states): 50 s on 16 vCPUs (AMD EPYC)."]}}